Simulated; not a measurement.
{"formula": "K4CaNp3O12", "space_group": "Im-3m", "property": "magnetic ground state among collinear orders", "method": {"name": "r²SCAN+U (U = 1 eV on Np)", "program": "dft", "known_error": "Our tests don't give its error for the magnetic order of a compound of Np or Pu, and it can choose the wrong order, or give one to a crystal that really has none."}, "notes": ["The moments are spins alone, and a site's is that within a sphere whose radius is about 0.4 of its atom's shortest bond.", "A label such as O2 counts that element's sites, in the structure's order.", "The values with spin–orbit coupling rest on a further run, with no atom moved and the spins started along c. All the others leave it out. A small change in an actinide's spin doesn't show that the coupling matters little.", "The moments on neptunium are the spins alone, without the orbital moment, which opposes the spin and is usually as large or larger. The real moments on neptunium, and their order, may be quite different, or they may vanish.", "With spin–orbit coupling a gap in r²SCAN+U is usually too narrow, so it needn't be nearer the real one than the gap without."], "caution": "Some of these results are doubtful; see the notes after them.", "values": {"magnetic_order": "antiferromagnetic", "kind_of_order_is_decided_in_this_method": true, "net_moment_μB_per_formula_unit": 0.0, "site_moments_μB": {"Np": [0.98, -0.98], "O2": [0.05, -0.05]}, "with_spin_orbit": {"sizes_of_spin_moments_μB": {"Np": 0.91}}, "without_it_on_the_same_k_points": {"sizes_of_spin_moments_μB": {"Np": 0.98}}, "list_of_orders": [{"order": "the ground state's order (spins opposed in all of the Np–Np pairs at 4.27 Å)", "energy_meV_per_magnetic_atom": -16.5}, {"order": "spins opposed in 2/3 of the Np–Np pairs at 4.27 Å", "energy_meV_per_magnetic_atom": -11.1}, {"order": "spins opposed in 1/3 of the Np–Np pairs at 4.27 Å", "energy_meV_per_magnetic_atom": -5.4}, {"order": "parallel spins", "energy_meV_per_magnetic_atom": 0}]}, "structure": {"cell": {"a": 8.538}, "sites": [["K", "8c", 0.25, 0.25, 0.25], ["Ca", "2a", 0, 0, 0], ["Np", "6b", 0, 0.5, 0.5], ["O", "12d", 0.25, 0, 0.5], ["O", "12e", 0.2742, 0, 0]], "relaxed_in": "r²SCAN+U (U = 1 eV on Np)", "starting_structure": "a calculated one from the Alexandria database"}, "ground_state": {"method": "r²SCAN+U", "program": "dft", "energy_above_hull_meV_per_atom": 0}, "notes_on_the_results": {"notes": ["By their coarse meshes of k-points, the list's energies can be several meV off.", "Spins are opposed in all of the Np–Np pairs at 4.27 Å and in none at 6.04 Å. The spins form alternating (111) layers, 2.5 Å apart. The pairs that O bridges at over 140° are Np–O–Np at 4.27 Å (180°), all opposed.", "This is the lowest state found from five collinear starts. The list's distances and energies, per Np, are from rougher runs with fewer k-points, on the structure relaxed from parallel spins. With the full k-points, and relaxed only where that promised a gain, this state lies 16.6 meV per Np below parallel spins. Relaxing this order promised next to no gain, so its structure is the one to which the parallel start relaxed. The list leaves out the state without moments, which lies at +900.", "The electrons with a U may settle in several states, and this is the lowest that a search found in this cell.", "The ground state's band edges weren't searched for again with spin–orbit coupling, so its gap with that may be too wide."]}}